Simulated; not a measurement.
{"formula": "MgPtCuGa", "space_group": "F-43m", "property": "Bader charges", "method": {"name": "r²SCAN, with Bader's analysis of the density", "program": "our DFT code", "known_error": "In our tests on over 100 crystals, our DFT code's and VASP's mean charges of an element differed by 0.01 e in the median, and by about 0.3 e at most, in perchlorates, where our DFT code's match a calculation with all the electrons."}, "notes": ["A Bader charge is not an oxidation state: in a salt it's usually smaller, and in an alloy it also counts how the atoms share the space.", "Our own script averages the atoms' charges, and gives any maximum of the density on a bond between two like atoms of a non-metal or metalloid to those atoms.", "Electrons between the atoms, as in an electride, count as an atom's unless the density has a maximum there.", "The values leave out spin–orbit coupling."], "structure": {"cell": {"a": 6.14}, "sites": [["Mg", "4a", 0, 0, 0], ["Pt", "4c", 0.25, 0.25, 0.25], ["Cu", "4d", 0.75, 0.75, 0.75], ["Ga", "4b", 0.5, 0.5, 0.5]], "relaxed_in": "r²SCAN", "starting_structure": "a calculated one from the Open Quantum Materials Database"}, "values": {"mean_charges_e": {"Mg": 1.62, "Pt": -1.76, "Cu": -0.23, "Ga": 0.36}, "mean_basin_volumes_Å3": {"Mg": 5.1, "Pt": 24.7, "Cu": 14.5, "Ga": 13.6}}, "ground_state": {"method": "r²SCAN", "program": "our DFT code", "energy_above_hull_meV_per_atom": 90, "magnetic_order": "none"}, "run_times": {"this_property": ["Our DFT code, r²SCAN single point with Bader charges (4 atoms, 15×15×15 k-mesh): 17 s on 4 vCPUs (Intel Xeon)."]}}